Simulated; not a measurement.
{"formula": "BaPd2Zn2", "space_group": "I4/mmm", "property": "plasma frequency and Fermi velocity", "method": {"name": "r²SCAN", "program": "The DFT code and BoltzTraP2 26.3.1", "known_error": "In our tests on 28 metals, its plasma frequencies missed the measured ones by 13% in the median and were mostly too high, most of all in the magnets Fe and FeSn, at 1.7 and 2.6 times the measured."}, "notes": ["BoltzTraP2 interpolated the bands from 444 irreducible k-points. The sums over the Fermi surface are at 300 K, without spin–orbit coupling. The plasma frequency is Drude's, unscreened. All electrons are taken to have one mean free path λ, which isn't calculated. Correlations that make electrons heavier are left out."], "caution": "The crystal's structure or ground state is in some doubt; see the notes after the results.", "structure": {"cell": {"a": 4.428, "c": 10.81}, "sites": [["Ba", "2a", 0, 0, 0], ["Pd", "4e", 0, 0, 0.3702], ["Zn", "4d", 0, 0.5, 0.25]], "relaxed_in": "r²SCAN", "starting_structure": "a calculated one from the Open Quantum Materials Database"}, "values": {"plasma_frequency_eV": 4.57, "rms_fermi_velocity_1e5_m_per_s": 7.25, "resistivity_times_mean_free_path_1e-16_ohm_m2": 18.1, "lowest_plasma_frequency_eV": 3.2, "highest_plasma_frequency_eV": 5.12, "resistivity_times_mean_free_path_along_best_axis_1e-16_ohm_m2": 14.8, "resistivity_times_mean_free_path_along_worst_axis_1e-16_ohm_m2": 32.5}, "ground_state": {"method": "r²SCAN", "program": "dft", "energy_above_hull_meV_per_atom": 58, "magnetic_order": "none"}, "notes_on_the_results": {"notes": ["The plasma frequency is 5.12 eV in the ab plane and 3.20 along c, with a root mean square of 4.57. On their own k-mesh, these sums have 0.32 states per eV and atom at the Fermi level.", "The resistivity times λ is 14.8 × 10⁻¹⁶ Ω m² in the ab plane and 32.5 along c, with a harmonic mean of 18.1.", "The remaining notes are on the crystal's structure and ground state.", "Another structure of this formula, one from Alexandria in space group Fddd, lies 23 meV per atom below the crystal."]}, "run_times": {"this_property": ["r²SCAN single point with band energies, 4 runs (5 atoms, 400 k-points): from 16 s (bands at 89 k-points) to 37 s (bands at 320 k-points) on 4 vCPUs (Intel Xeon), summing to 1.8 min.", "r²SCAN single point with band energies (5 atoms, 400 k-points, bands at 444 k-points): 29 s on 16 vCPUs (Intel Xeon).", "BoltzTraP2, band interpolation and Boltzmann transport, 3 runs (5 atoms, 5 bands): from 11 s (180 irreducible k-points) to 16 s (444 irreducible k-points) on 4 vCPUs (AMD EPYC), summing to 40 s.", "Together these used 17 vCPU-minutes."]}}